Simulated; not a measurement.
{"formula": "La4Ag3In2", "space_group": "C2/m", "property": "magnetic ordering temperature, exchange couplings and magnons", "method": {"name": "r²SCAN linear response, with a classical Monte Carlo", "program": "The DFT code and UppASD 6.0.2"}, "notes": ["The spins are turned slightly, with all the electrons free to relax, and the energy is mapped on E = −Σ J e·e over pairs of unit vectors, so a positive J favours parallel spins.", "The model leaves out anisotropy, which can hold a collinear order against a small gain.", "The Curie–Weiss temperature is much rougher than an ordering temperature, and can have the wrong sign where couplings compete.", "A coupling's neighbours are the number of such pairs that an atom of its first site has, on average.", "An element's sites are numbered as they come in the structure."], "caution": "Some of these results are doubtful; see the notes after them.", "values": {"curie_temperature_K": null, "mean_field_temperature_K": null, "curie_weiss_temperature_K": 108, "model_keeps_the_order": false, "magnon_bandwidth_meV": null, "mean_spins_with_what_they_induce_μB": {"La2": 0.47}, "chief_couplings": [{"pair": "La2–La2", "distance_Å": 3.65, "neighbours": 2, "J_meV": 13.4}, {"pair": "La2–La2", "distance_Å": 3.97, "neighbours": 1, "J_meV": 0.6}, {"pair": "La2–La2", "distance_Å": 5.15, "neighbours": 2, "J_meV": -0.33}, {"pair": "La2–La2", "distance_Å": 5.93, "neighbours": 4, "J_meV": -0.16}, {"pair": "La2–La2", "distance_Å": 6.5, "neighbours": 2, "J_meV": 0.9}, {"pair": "La2–La2", "distance_Å": 7.39, "neighbours": 1, "J_meV": -0.7}, {"pair": "La2–La2", "distance_Å": 9.01, "neighbours": 2, "J_meV": 0.7}, {"pair": "La2–La2", "distance_Å": 9.86, "neighbours": 2, "J_meV": 0.33}]}, "structure": {"cell": {"a": 10.675, "b": 5.149, "c": 9.436, "beta": 106.27}, "sites": [["La", "4i", 0.0669, 0, 0.3556], ["La", "4i", 0.3606, 0, 0.1019], ["Ag", "2a", 0, 0, 0], ["Ag", "4i", 0.3668, 0, 0.4369], ["In", "4i", 0.2661, 0, 0.7265]], "relaxed_in": "r²SCAN", "starting_structure": "a calculated one from the Alexandria database"}, "ground_state": {"method": "r²SCAN", "program": "dft", "energy_above_hull_meV_per_atom": 41, "magnetic_order": "ferromagnetic", "kind_of_order_is_decided_in_this_method": false}, "notes_on_the_results": {"notes": ["No d or f shell in it has a moment of over 0.25 μB, so the model takes the atoms with the largest moments for its spins. Such moments needn't act as rigid spins, so its temperatures may be far off.", "In this calculation it is a metal.", "All of one atom's couplings add up to: La2 +28.0 meV. The model fades them out between 12 and 24 Å, and each sum is of the faded ones, though the chief couplings are given whole.", "Cooled in UppASD, the model ends in a spiral with a period of about 22 Å, 0.87 meV per spin below this order. That gain is 5.9% of the cooled state's energy. In that state the La2–La2 pairs at 6.50 Å that are parallel in this order have a mean cosine of +0.43, and the La2–La2 pairs at 9.01 Å that are parallel in this order have a mean cosine of +0.40.", "In a classical Monte Carlo (UppASD) the cooled state orders at 48 K, against 115 K in mean field. Since that state isn't the collinear order that was calculated, neither of its temperatures is given as a value. Couplings from small turns may not hold so far from the calculated order, so they suggest only that turning some spins would lower it. Moments this small change their size as they turn, which the model leaves out, so the temperatures may be wrong by a factor of two or more.", "The response is on a k-mesh of 400 points, with a smearing of 0.1 eV.", "A metal's distant couplings converge slowly. In our test on 142 metals of up to 16 atoms, by the force theorem, a k-mesh 1.5 times as fine, with the couplings faded out by 36 Å, changed the mean-field temperature by a median 1%. It changed those stiffnesses and magnon speeds that we would give as values by a median 3%, and one in ten by over 14%, and it reversed the order's stability against small turns in 9 of the metals.", "The remaining notes are on the crystal's structure and ground state.", "The magnetic order is undecided, since the lowest states are too close to rank with confidence. DFT often gives a metal weak moments that the real one lacks, so this one's may not be real."]}, "run_times": {"this_property": ["r²SCAN single point (9 atoms, 64 k-points, spin-polarised, light settings): 17 s on 4 vCPUs (Intel Xeon).", "r²SCAN single point with exchange couplings (9 atoms, 400 k-points, spin-polarised): 14 min on 16 vCPUs (Intel Xeon).", "UppASD, classical Heisenberg Monte Carlo temperature scan with the model's ground state (2 spins and 455 couplings per cell, supercells of some thousands of spins): 4.9 min on 2 vCPUs (AMD EPYC).", "Together these used 3.8 vCPU-hours."]}}